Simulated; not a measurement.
{"formula": "CuCo2(AsO4)2", "space_group": "P-1", "property": "magnetic ground state among collinear orders", "method": {"name": "r²SCAN+U (U = 2.3 eV on Co)", "program": "dft", "known_error": "On oxides and halides with a U in our tests, it told rightly whether a magnet has a net moment or is an antiferromagnet in 158 of 184, missed measured ordered moments by 0.3 μB on average, and gave an order to 10 of 11 that really have none. Its competing phases and elements may have used one too. Put on one zero, their energies agreed within 0.13 meV per atom in nine of ten, but about one magnetic run in fifty ended in another state."}, "notes": ["The moments are spins alone, and a site's is that within a sphere whose radius is about 0.4 of its atom's shortest bond.", "A label such as O2 counts that element's sites, in the structure's order."], "caution": "Some of these results are doubtful; see the notes after them.", "structure": {"cell": {"a": 5.038, "b": 5.325, "c": 6.673, "alpha": 70.48, "beta": 86.47, "gamma": 68.42}, "sites": [["Cu", "1a", 0, 0, 0], ["Co", "2i", 0.2774, 0.2358, 0.3226], ["As", "2i", 0.3655, 0.3575, 0.7837], ["O", "2i", 0.1402, 0.6907, 0.6595], ["O", "2i", 0.2336, 0.2054, 0.0147], ["O", "2i", 0.3108, 0.6323, 0.1629], ["O", "2i", 0.405, 0.1521, 0.6281]], "relaxed_in": "r²SCAN+U (U = 2.3 eV on Co)", "starting_structure": "a calculated one from the Open Quantum Materials Database"}, "values": {"magnetic_order": "antiferromagnetic", "kind_of_order_is_decided_in_this_method": true, "net_moment_μB_per_formula_unit": 0.0, "site_moments_μB": {"Cu": [0.68, -0.68], "Co": [2.57, -2.57], "O2": [0.04, -0.04], "O3": [0.04, -0.04]}, "list_of_orders": [{"order": "the ground state's order (spins opposed in all of the Co–Co pairs at 3.08 Å, all of the Co–Cu pairs at 3.40 Å, all at 3.67 Å and all at 4.13 Å)", "energy_meV_per_magnetic_atom": -16.6}, {"order": "Co opposed to Cu (spins opposed in none of the Co–Co pairs at 3.08 Å, all of the Co–Cu pairs at 3.40 Å, all at 3.67 Å and all at 4.13 Å)", "energy_meV_per_magnetic_atom": -14.8}, {"order": "spins opposed in all of the Co–Co pairs at 3.08 Å, all of the Co–Cu pairs at 3.40 Å, all at 3.67 Å and none at 4.13 Å", "energy_meV_per_magnetic_atom": -13.4}, {"order": "parallel spins", "energy_meV_per_magnetic_atom": 0}]}, "ground_state": {"method": "r²SCAN+U", "program": "dft", "energy_above_hull_meV_per_atom": 0}, "notes_on_the_results": {"notes": ["By their coarse meshes of k-points, the list's energies can be several meV off.", "Spins are opposed in all of the Co–Co pairs at 3.08 Å and in all of the Co–Cu pairs at 3.41 Å. The spins form alternating (001) layers, 2.0 to 2.2 Å apart.", "This is the lowest state found from 25 collinear starts. The list's distances and energies, per Cu or Co atom, are from rougher runs with fewer k-points, on the structure relaxed from parallel spins. With the two compared states relaxed and with the full k-points, this state lies 17.0 meV per Cu or Co atom below parallel spins. The list leaves out further states, from −13.3 up.", "The electrons with a U may settle in several states, and this is the lowest that a search found in this cell.", "The crystal has moments on Cu, which has no U, and in our tests on such compounds the gap in r²SCAN+U was typically a third of HSE06's."]}}